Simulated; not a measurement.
{"material": "amorphous Ge₄₄In₁₁Se₂₆Te₁₉", "nominal_atomic_percent": {"Ge": 44.0, "In": 11.0, "Se": 26.0, "Te": 19.0}, "how_its_cells_were_made": "A learned potential (a NEP) cooled 6 melts of about 99 atoms (starting temperature 1200 K) at 0.7 K/ps, under 0.3 GPa, and another, PET-MAD, annealed them. VASP, in r²SCAN+rVV10 without spin, then relaxed each glass's atoms and volume at 0 K. The melts were cooled under a load, which was chosen to bring six trial glasses near their measured densities. So fast a quench leaves more disorder than a real glass has, and the composition may really crystallise or unmix.", "cell": "Number 5 of 6. One cell's values scatter about the glass's.", "atoms_in_the_cell": {"Ge": 44, "In": 10, "Se": 26, "Te": 19}, "structure": {"method": "A learned potential's quench, last relaxed in r²SCAN+rVV10 by our DFT code.", "cubic_cell_side_angstrom": 13.992, "positions_angstrom": {"Ge": [[10.98, 9.48, 3.28], [13.4, 12.19, 2.68], [4.22, 2.82, 12.3], [10.74, 3.33, 4.43], [10.91, 10.78, 6.99], [0.59, 10.43, 12.02], [13.27, 12.69, 9.28], [3.0, 9.87, 3.76], [9.08, 1.44, 6.84], [3.23, 0.62, 12.05], [4.49, 0.81, 7.24], [12.62, 7.67, 6.6], [9.68, 0.27, 12.98], [13.98, 9.69, 6.13], [7.88, 1.92, 9.29], [1.21, 11.01, 9.62], [8.63, 11.9, 10.05], [8.96, 1.38, 2.72], [13.64, 1.82, 4.71], [12.32, 3.16, 6.3], [5.69, 7.18, 2.93], [0.52, 10.13, 3.72], [12.48, 4.75, 1.25], [7.81, 3.4, 3.57], [1.89, 2.71, 4.36], [3.36, 0.25, 9.6], [2.79, 13.7, 2.67], [13.36, 6.53, 4.47], [5.51, 2.9, 4.23], [1.79, 9.4, 7.76], [3.68, 2.06, 2.72], [3.72, 9.8, 6.16], [10.58, 8.68, 5.68], [13.09, 11.94, 6.82], [4.73, 8.18, 9.46], [3.0, 3.16, 0.49], [13.65, 13.36, 4.83], [7.18, 9.13, 2.18], [4.87, 4.28, 6.39], [10.64, 1.64, 0.91], [10.39, 4.13, 11.06], [10.95, 12.03, 13.13], [7.07, 0.22, 12.39], [12.73, 6.45, 8.92]], "In": [[0.58, 2.98, 10.01], [6.77, 7.48, 12.46], [10.78, 9.46, 12.19], [0.98, 13.08, 0.74], [6.6, 12.65, 3.9], [7.01, 9.77, 7.02], [9.05, 7.46, 9.33], [8.44, 5.31, 1.82], [1.95, 6.35, 11.76], [4.44, 10.89, 12.59]], "Se": [[8.64, 7.69, 6.64], [6.75, 13.7, 9.87], [6.22, 0.85, 5.34], [4.82, 13.51, 13.46], [7.29, 0.01, 1.72], [1.37, 1.45, 13.42], [9.51, 7.17, 11.98], [2.11, 13.1, 4.94], [3.47, 8.01, 2.35], [6.16, 5.99, 0.62], [2.13, 10.75, 13.88], [10.53, 5.23, 8.7], [8.69, 3.85, 5.82], [7.22, 9.81, 9.77], [0.98, 0.59, 8.89], [3.08, 4.07, 10.57], [11.43, 1.54, 7.74], [11.38, 5.51, 3.5], [10.19, 4.04, 0.24], [13.27, 12.5, 12.47], [5.13, 7.92, 6.25], [5.61, 2.78, 8.32], [5.2, 11.64, 6.42], [8.09, 10.5, 3.97], [4.07, 8.17, 12.01], [2.92, 2.71, 6.6]], "Te": [[8.78, 12.21, 7.39], [13.12, 2.1, 2.07], [6.83, 2.92, 12.22], [13.43, 8.18, 12.51], [6.45, 6.08, 9.92], [11.41, 9.55, 9.29], [7.07, 10.18, 13.6], [13.0, 4.32, 11.86], [0.19, 4.49, 7.59], [4.43, 11.61, 2.39], [3.78, 11.6, 9.85], [2.25, 6.99, 8.74], [10.0, 0.06, 4.68], [9.54, 8.0, 1.56], [13.48, 8.14, 2.35], [1.86, 5.46, 0.52], [10.92, 12.21, 1.79], [1.68, 5.29, 4.03], [10.62, 1.2, 10.78]]}}, "density": {"method": "The volume that VASP's r²SCAN+rVV10 gave after the learned potential's quench.", "known_error": "It was about 4% under the measured density in 32 chalcogenide glasses and films.", "g_per_cm3": 5.35}, "thermal_conductivity": {"method": "Calculated by the harmonic theory of Allen and Feldman, in r²SCAN+rVV10 without spin, by our plane-wave PAW DFT code. That relaxed the cell's atoms again at its volume, to 0.003 eV/Å, and found its force constants by perturbation theory, at 300 eV and Γ. They were interpolated to 4×4×4 wavevectors, with the long-ranged forces of the Born charges. A mode's diffusivity sums its couplings to the others by the heat flux, and we gave that sum's delta function a Gaussian's standard deviation of 0.4 meV, which is four spacings of the lower half of the modes. The modes have Bose–Einstein statistics, and the structure is frozen at every temperature. Anharmonicity, the long free paths of sound waves, any electrons' heat and a film's interfaces are left out.", "known_error": "It usually reads low, and it failed its check on changes. For about 35 chalcogenide glasses and films at room temperature, it gave a median of about 0.75 of the measured value, and 0.6 to 1.15 for eight in ten. Most bulk selenides read about 0.7, as did Ge₂Sb₂Te₅, the best-measured film, while one laboratory's films and two Te-rich glasses mostly read high. It followed the changes among bulk Ge–Ga–Se glasses, but among like tellurides it did worse than assuming none. Other temperatures are unchecked, and many such glasses soften or crystallise below 600 K.", "at_300_k_w_per_m_k": 0.199, "along_x_y_and_z_at_300_k_w_per_m_k": [0.208, 0.184, 0.204], "by_temperature_w_per_m_k": {"100 K": 0.178, "150 K": 0.19, "200 K": 0.195, "250 K": 0.197, "300 K": 0.199, "400 K": 0.2, "500 K": 0.201, "600 K": 0.201}}, "dielectric_response": {"method": "Perturbation theory in r²SCAN+rVV10 by our DFT code, on one shifted k-point, with the ions' part from the harmonic modes at Γ. One soft mode can dominate that part in a cell.", "known_error": "These weren't checked against measurements, and defect levels in a quenched cell's gap can inflate them. In 99 chalcogenide cells the electronic constant was a median 6% above that of a method in VASP, and the static one 9%. In this cell, the program warned that the k-points may be too few for this response.", "electronic_dielectric_constant": 18.3, "static_dielectric_constant": 33.4, "mean_born_charges_e": {"Ge": 1.49, "In": 3.65, "Se": -2.53, "Te": -1.9}}, "run_times": ["r²SCAN+rVV10 relaxation, perturbation theory with a field and Allen–Feldman sums in our DFT code (99 atoms): 888 s on 16 vCPUs (AMD EPYC)."]}